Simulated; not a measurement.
{"formula": "Ag2Ga2Se3S", "space_group": "C2", "property": "band gap under pressure", "method": {"name": "r²SCAN, from cells of slightly less and more volume with the shape and atoms relaxed, at 0 K", "program": "dft", "known_error": "In our tests of r²SCAN on nine mostly stiff crystals without moments, the gap's dE/d ln V was on average 1.0 eV from the measured one and its dE/dP 7 meV per GPa, though a soft crystal's error per GPa can be many times that."}, "notes": ["The remaining notes are on the crystal's structure and ground state.", "r²SCAN puts Cu's and Ag's filled d levels too high, so such a compound's gap is typically 0.6 to 1.1 eV too narrow, and can close."], "caution": "Some of these results are doubtful; see the notes after them.", "structure": {"cell": {"a": 12.29, "b": 6.012, "c": 5.885, "beta": 118.44}, "sites": [["Ag", "4c", 0.1138, 0, 0.827], ["Ga", "4c", 0.1246, 0.4961, 0.3762], ["Se", "2a", 0, 0.7206, 0], ["Se", "4c", 0.2428, 0.2357, 0.2697], ["S", "2b", 0, 0.3004, 0.5]], "relaxed_in": "r²SCAN", "starting_structure": "a calculated one from the Materials Project"}, "values": {"gap_slope_with_pressure_meV_per_GPa": null, "gap_slope_with_log_volume_eV": null, "least_direct_gap_slope_with_log_volume_eV": null, "hydrostatic_bulk_modulus_GPa": 49.8}, "ground_state": {"method": "r²SCAN", "program": "dft", "energy_above_hull_meV_per_atom": 2, "band_gap_eV": 1.07, "magnetic_order": "none"}, "notes_on_the_results": {"notes": ["With 2% less and more volume (steps of 0.02 in ln V), and the shape and atoms relaxed, the pressure changes by +0.97 and −1.03 GPa, which is a bulk modulus of 49.8 GPa. Each 1% of volume changes a by 0.34%, b by 0.08% and c by 0.40%, and the angles too.", "The r²SCAN gap changes by +109 meV when squeezed and by −86 meV when stretched. Those make no single slope. The squeezed side alone gives a dE/d ln V of −5.46 eV and the stretched side −4.28, and neither counts as a result.", "The least direct gap changes by +109 meV when squeezed and by −86 meV when stretched. Those make no single slope. The squeezed side alone gives a dE/d ln V of −5.46 eV and the stretched side −4.28, and neither counts as a result."]}, "run_times": {"this_property": ["r²SCAN relaxation in a fixed cell, 9 runs (8 atoms, 200 k-points): from 17 s (3 steps) to 77 s (6 steps) on 16 vCPUs, summing to 5.4 min.", "r²SCAN single point with band energies, 3 runs (8 atoms): from 16 s (135 k-points, bands at 49 k-points) to 41 s (60 k-points, bands at 64 k-points) on 4 vCPUs (AMD EPYC), summing to 98 s.", "Together these used 92 vCPU-minutes."]}}